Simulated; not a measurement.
{"formula": "Zr", "space_group": "P6_3/mmc", "property": "a first look at the mean thermal expansion and, from orthorhombic up, each axis's", "method": {"name": "quasi-harmonic phonons in a learned potential, starting from the crystal as relaxed in r²SCAN", "program": "the learned potential PET-MAD", "settings": {"potential": "PET-MAD"}, "run_in": "PET-MAD", "by_quantity": ["bulk modulus: PET-MAD, Reuss's bound at 300 K, on a structure that the potential relaxed and DFT didn't", "Grüneisen parameter: PET-MAD, quasi-harmonic to first order, on a structure that the potential relaxed and DFT didn't, at 300 K", "heat capacity: PET-MAD, quasi-harmonic to first order, at constant pressure, on a structure that the potential relaxed and DFT didn't, at 300 K", "linear thermal expansion: PET-MAD, quasi-harmonic to first order, on a structure that the potential relaxed and DFT didn't, at 300 K; a mean over directions", "mean linear thermal expansion: PET-MAD, quasi-harmonic to first order, on a structure that the potential relaxed and DFT didn't; a mean over directions"], "in_general": "The potential, not DFT, relaxes the crystal, whose phonons are calculated with it pulled and pushed. Grüneisen's relation gives the expansion, at the volume of 0 K. A potential's phonons can change erratically with strain. Which axis expands most is often wrong. The potential gives the forces and stresses. Our own scripts relax the crystal and take its compliance and force constants by finite differences, phonopy interpolates those, and the scripts sum over the modes.", "caveats": ["This first-order formula was chosen here over the full quasi-harmonic one because it matched measured expansions better, and this crystal may have been among those compared."]}, "notes": ["Thermal expansion, quasi-harmonic to first order, in the learned potential PET-MAD, which learned r²SCAN. The potential itself relaxed the crystal, to 23.62 Å³ per atom, and every value here is for that structure, which DFT didn't relax. The phonons are on a dense mesh, with the crystal pulled and pushed a little. The axes are those of its cell in P6_3/mmc, with a = 3.24 and c = 5.19 Å. The values along them are very unsure: the length of our pulls alone can part two equivalent directions by 10 × 10⁻⁶/K, as it did when hcp Zr was treated as orthorhombic. It leaves out electrons, spins, defects, melting and other changes of phase, and any anharmonicity beyond the modes' shift with strain."], "structure": {"cell": {"a": 3.246, "c": 5.153}, "sites": [["Zr", "2c", "1/3", "2/3", 0.25]], "relaxed_in": "r²SCAN", "starting_structure": "a measured one from the Crystallography Open Database"}, "values": {"mean_linear_thermal_expansion_at_300_K_by_a_learned_potential_in_10⁻⁶/K": 4.9, "mean_linear_thermal_expansion_from_300_to_1000_K_by_a_learned_potential_in_10⁻⁶/K": 5.1, "mean_Grüneisen_parameter_at_300_K_by_a_learned_potential": 0.71, "thermal_pressure_coefficient_at_300_K_by_a_learned_potential_in_MPa/K": 1.21, "Reuss_bulk_modulus_at_300_K_by_a_learned_potential_in_GPa": "82.1 (and 82.5 at 0 K without vibrations)", "heat_capacity_at_constant_pressure_at_300_K_by_a_learned_potential_in_J/(K·mol_of_atoms)": 24.2, "thermal_expansion_along_a_at_300_K_by_a_learned_potential_in_10⁻⁶/K": 1.9, "thermal_expansion_along_b_at_300_K_by_a_learned_potential_in_10⁻⁶/K": 1.9, "thermal_expansion_along_c_at_300_K_by_a_learned_potential_in_10⁻⁶/K": 10.8}, "notes_on_the_results": {"notes": ["At 300 K the mean linear coefficient is 4.9 × 10⁻⁶/K: 1.9 across c and 10.8 along c. The mean coefficient is 3.4 at 100 K, 4.6 at 200 K, 5.0 at 400 K, 5.1 at 500 K, 5.1 at 700 K, 5.1 at 1000 K and 5.1 at 1300 K, and averages 5.1 from 300 to 1000 K. The modes and the stiffness are kept as at 0 K, so a real crystal's coefficient usually rises further when hot.", "At 300 K the coefficient is the mean Grüneisen parameter, 0.71, times the heat capacity, 1.69 J/(K cm³), over three times the bulk modulus, 82.4 GPa by Reuss's bound, all at the volume that zero-point motion gives at 0 K. The first two multiply to the thermal pressure coefficient, by which the pressure rises at fixed volume: 1.21 MPa/K.", "The lowest third of the modes, at 79 cm⁻¹ on average, have a Grüneisen parameter of −0.05, and add −0.1 × 10⁻⁶/K to the mean coefficient. For the middle third (132 cm⁻¹) those are 0.90 and 2.1, and for the highest (168 cm⁻¹) 1.33 and 3.0.", "If the cell were held, the thermal pressure would grow by 0.89 across c and 1.87 along c, in MPa/K. The compliances that turn that into strain, at the volume of 0 K, are S₁₁ + S₁₂ = 5.83, S₁₃ = −1.75 and S₃₃ = 7.46 per TPa.", "Zero-point motion changes the static crystal's volume by +0.18%, and warming to 300 K by a further +0.31%. That takes the bulk modulus from the static crystal's 82.5 GPa to 82.1. The heat capacity at 300 K is 24.1 J/(K·mol of atoms) at constant volume, and 24.2 at constant pressure."], "on_the_method": {"caveats": ["The phonons are on a dense mesh, with the crystal pulled and pushed a little. The axes are those of its cell in P6_3/mmc, with a = 3.24 and c = 5.19 Å. The values along them are very unsure: the length of our pulls alone can part two equivalent directions by 10 × 10⁻⁶/K, as it did when hcp Zr was treated as orthorhombic. It leaves out electrons, spins, defects, melting and other changes of phase, and any anharmonicity beyond the modes' shift with strain."]}}, "run_times": {"this_calculation": ["The learned potential PET-MAD, relaxation (2 atoms): 16 s on 4 vCPUs (AMD EPYC).", "The learned potential PET-MAD, relaxation, and quasi-harmonic phonons in supercells (2-atom unit cell): 37 s on 4 vCPUs (AMD EPYC).", "Together these used 3.5 vCPU-minutes."]}}